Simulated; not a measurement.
{"subject": "Diffusion of one Sb adatom on Al(111)", "series": ["Adatoms on Al(111), in which the adatom changes", "Sb adatoms on metals' close-packed faces, in which the substrate's metal changes"], "substrate": "The cell has Al₆₄ and one adatom, in 11.28 × 11.28 Å at 60°, and is 22.4 Å high. It was cut from the fcc crystal (a = 3.990 Å in r²SCAN+rVV10), with close-packed rows along x, and its lowest 32 atoms are held. The clean slab was relaxed in each semilocal method, also from one random shake, which found nothing lower by over 0.02 eV. No other reconstruction was tried, whatever the real face does.", "method": {"r²SCAN+rVV10": "Plane-wave PAW in the DFT code, with a cutoff of 450 eV (the middle of a smooth one), 3 × 3 k-points centred on Γ, Gaussian smearing of 0.15 eV extrapolated to zero, and a dipole correction. Sites and saddles were run without spin, unless a test of each found a lower magnetic state. Each site and saddle is converged to 0.03 eV/Å on DFT's own forces, and each saddle's DFT curvature along its path is negative or nearly zero, unless a doubt says otherwise. Forces had an SCF tolerance of 1e-6 eV an atom, which is looser than the default. Each energy had the default, and the program's search for lower electronic states.", "PBEsol": "Converged in the same way at its own lattice constant (+0.6%), with a cutoff of 420 eV. Its points began at r²SCAN+rVV10's, and it had no search of its own for other sites or paths.", "RPBE": "Converged in the same way at its own lattice constant (+1.9%), with a cutoff of 420 eV. Its points began at r²SCAN+rVV10's, and it had no search of its own for other sites or paths.", "search": "The learned potential PET-MAD-S v1.6.0, corrected to this case's 10 r²SCAN+rVV10 points, proposed the structures. From 6 unlike places it found 2 sites and traced 2 paths between sites, and 4 exchanges with one surface atom, of which DFT followed the lowest if it came within about 0.6 eV of the hops. Every energy here is DFT's, but which sites a saddle joins, and the stability of each point in other directions, rest on that corrected potential. An exchange that DFT didn't follow can still end far below the adatom's lowest site.", "left_out": "The energies have no zero-point or thermal part, and no spin–orbit coupling. The cell is neutral, and the surface has no defects but those named."}, "known_errors": ["Against 87 measured barriers on flat faces, mostly of metals, r²SCAN+rVV10's median error is 26% (0.08 eV), more often too high than too low, which misses our mark of 20%. Between cases that share an adatom or a substrate and differ by over 0.1 eV, it has the right order in 169 of 186 pairs, with a mean error of 47% of the mean difference. The measurements have errors too, and those of different laboratories sometimes differ severalfold. On the 67 that all three have, the median errors are 25% in r²SCAN+rVV10, 26% in PBEsol and 19% in RPBE.", "Against 26 measured adsorption energies of metal atoms, nearly all on metals, r²SCAN+rVV10's median error is 26% (0.53 eV; always guessing the measured median gives 15%), and it binds too strongly in 21. That misses our mark of 10%.", "A harder search from other starts, begun on another potential, was made for 24 random cases of this sort. It changed none of 31 barriers by over 0.03 eV, and 2 more had a value in only one of the searches. Rearranged structures are only met by chance, and it met one over 0.1 eV below the usual search's lowest in 1 of those cases. In one its lowest site was 1.6 eV (20%) higher.", "In 15 random cases on flat metals, two more layers with a finer k-mesh and more vacuum changed barriers by a mean of 0.01 eV (2% of their mean size) and at most 0.03 eV, and adsorption energies by a mean of 0.04 eV (1% or less of their mean size) and at most 0.14 eV. In 1 case the larger cell gave no barrier. In one more the two cells' lowest sites were unlike structures, 2.8 eV apart.", "In 11 random cases on flat metals, a wider cell changed barriers by a mean of 0.01 eV (3% of their mean size) and at most 0.07 eV, and adsorption energies by a mean of 0.04 eV (1% of their mean size) and at most 0.11 eV. In one more the two cells' lowest sites were unlike structures, 1.1 eV apart."], "meanings": "An adsorption energy is from the clean slab and the free atom, and is negative where the atom binds. A barrier for hopping is the highest saddle on the lowest route that was found from the adatom's lowest site to a copy of it, less that site's energy. A structure counts as rearranged, and not as a site, if an atom of the slab has left its place, or if the adatom lies over 2 Å below where it would touch the slab from above (by covalent radii).", "energies_eV": {"barrier for hopping, in the easiest direction": {"r²SCAN+rVV10": 0.214, "PBEsol": 0.197, "RPBE": 0.219}, "adsorption energy": {"r²SCAN+rVV10": -3.266, "PBEsol": -3.563, "RPBE": -2.844}}, "agreement_between_methods": ["The barrier for hopping spans 0.022 eV among these 3 methods, or 10% of their mean size.", "The adsorption energy spans 0.719 eV among these 3 methods, or 22% of their mean size.", "They agree on the sign of each energy that more than one of them gives."], "rates_per_second": {"about": "At 25, 100, 250 and 400 °C, for crossing one copy of that saddle from the site that its barrier counts from, by transition-state theory with no tunnelling or recrossing. Every method takes r²SCAN+rVV10's prefactors, which treat the adatom alone, on a held slab, as a quantum harmonic oscillator. The prefactors haven't been checked against measurements, and an error of 0.1 eV in a barrier changes a rate 49-fold at 25 °C and 5.6-fold at 400 °C.", "hopping, in the easiest direction": {"prefactor": "2.1e12, 2.1e12, 2.1e12, 2.1e12 (from vibrations of 2.4, 2.4 and 4.4 THz at the site, and 2.9 and 4.3 THz across the saddle)", "r²SCAN+rVV10": "5.1e8, 2.7e9, 1.8e10, 5.2e10", "PBEsol": "9.8e8, 4.6e9, 2.6e10, 7.0e10", "RPBE": "4.2e8, 2.3e9, 1.6e10, 4.8e10", "fastest_over_slowest": "2.4, 2, 1.6, 1.5"}}, "routes_in_r²SCAN+rVV10": {"barrier for hopping, in the easiest direction": "Routes of this height span the whole plane. On the corrected potential one of them has 2 moves, of 1.6 and 1.6 Å, and advances by (2.8, 0.0) Å."}, "sites_and_saddles_in_r²SCAN+rVV10": {"lowest site": {"place": "an fcc hollow (above no atom of the second layer)", "nearest_neighbours_A": "3 Al at 2.69", "height_over_the_clean_slab's_outermost_atom_A": 2.13, "most_displaced_atom_of_the_slab": "Al, by 0.14 Å", "adatom's_Hirshfeld_moment_muB": 0.0, "change_in_the_work_function_eV": 0.18, "atoms_around_the_adatom_A": "Sb 0.00 0.00 0.00; Al -1.51 -0.87 -2.05; Al 0.00 1.74 -2.05; Al 1.50 -0.87 -2.05; Al 2.85 1.65 -2.17; Al 0.00 -3.29 -2.17; Al -2.85 1.65 -2.17"}, "saddle of the hop": {"energy_over_the_lowest_site_eV": 0.214, "place": "a bridge", "nearest_neighbours_A": "2 Al at 2.64, 1 Al at 2.96", "height_over_the_clean_slab's_outermost_atom_A": 2.06, "most_displaced_atom_of_the_slab": "Al, by 0.19 Å", "adatom's_Hirshfeld_moment_muB": 0.0, "change_in_the_work_function_eV": 0.14, "adatom's_rough_share_of_the_motion_along_the_path": 0.84, "atoms_around_the_adatom_A": "Sb 0.00 0.00 0.00; Al -0.94 1.31 -2.10; Al 0.66 -1.46 -2.10; Al 1.94 1.12 -1.94; Al -2.23 -1.28 -1.97; Al 3.45 -1.31 -2.11; Al 0.59 3.65 -2.11"}, "other site 1": {"energy_over_the_lowest_site_eV": 0.134, "place": "an hcp hollow (above an atom of the second layer)", "nearest_neighbours_A": "3 Al at 2.69", "height_over_the_clean_slab's_outermost_atom_A": 2.1, "most_displaced_atom_of_the_slab": "Al, by 0.12 Å", "adatom's_Hirshfeld_moment_muB": 0.0, "change_in_the_work_function_eV": 0.15, "atoms_around_the_adatom_A": "Sb 0.00 0.00 0.00; Al 0.00 -1.74 -2.05; Al 1.50 0.87 -2.05; Al -1.51 0.87 -2.05; Al 2.87 -1.66 -2.14; Al -2.87 -1.66 -2.14; Al 0.00 3.32 -2.15"}}, "clean_surface": {"work_function_eV": {"r²SCAN+rVV10": 4.14, "PBEsol": 4.09, "RPBE": 3.94}}, "free_atom": {"moment_muB": {"r²SCAN+rVV10": 3.0, "PBEsol": 3.0, "RPBE": 3.0}}, "run_times": ["r²SCAN+rVV10 relaxation of a bulk metal in the DFT code (1 atoms): 7 s on 8 vCPUs (AMD EPYC).", "r²SCAN+rVV10 relaxation of a clean slab (64 atoms): 74 s on 16 vCPUs (AMD EPYC).", "search for sites and paths on the learned potential PET-MAD-S v1.6.0 (65 atoms): 179 s on 8 vCPUs (Intel Xeon).", "r²SCAN+rVV10 single points that steer the search in the DFT code, 2 runs (65 atoms): 43 to 101 s each on 16 vCPUs (Intel Xeon).", "search for sites and paths on the learned potential PET-MAD-S v1.6.0, corrected to the DFT points so far, 3 runs (65 atoms): 95 to 472 s each on 8 vCPUs (AMD EPYC, Intel Xeon).", "r²SCAN+rVV10 points that settle a minimum, and its search for lower states, in the DFT code, 2 runs (65 atoms): 140 to 343 s each on 16 vCPUs (Intel Xeon).", "r²SCAN+rVV10 points that settle a saddle, and its search for lower states, in the DFT code (65 atoms): 261 s on 16 vCPUs (Intel Xeon).", "r²SCAN+rVV10 single point of a clean slab, with the search for lower states, in the DFT code (64 atoms): 85 s on 16 vCPUs (AMD EPYC).", "r²SCAN+rVV10 states of a free atom in the DFT code (1 atoms): 40 s on 8 vCPUs (AMD EPYC).", "r²SCAN+rVV10 single points for the adatom's vibrations in the DFT code, 2 runs (65 atoms): 94 to 113 s each on 16 vCPUs (Intel Xeon 6975P-C).", "PBEsol relaxation of a bulk metal in the DFT code (1 atoms): 5 s on 8 vCPUs (AMD EPYC).", "PBEsol relaxation of a clean slab, 2 runs (64 atoms): 7 to 40 s each on 16 vCPUs (AMD EPYC).", "PBEsol single point of a clean slab, with the search for lower states, in the DFT code (64 atoms): 60 s on 16 vCPUs (AMD EPYC).", "PBEsol states of a free atom in the DFT code (1 atoms): 12 s on 8 vCPUs (AMD EPYC).", "PBEsol points that settle a minimum, and its search for lower states, in the DFT code, 2 runs (65 atoms): 67 to 74 s each on 16 vCPUs (AMD EPYC, Intel Xeon).", "PBEsol points that settle a saddle, and its search for lower states, in the DFT code (65 atoms): 98 s on 16 vCPUs (Intel Xeon).", "RPBE relaxation of a bulk metal in the DFT code (1 atoms): 6 s on 8 vCPUs (AMD EPYC).", "RPBE relaxation of a clean slab, 2 runs (64 atoms): 7 to 44 s each on 16 vCPUs (AMD EPYC).", "RPBE single point of a clean slab, with the search for lower states, in the DFT code (64 atoms): 57 s on 16 vCPUs (AMD EPYC).", "RPBE states of a free atom in the DFT code (1 atoms): 14 s on 8 vCPUs (AMD EPYC).", "RPBE points that settle a minimum, and its search for lower states, in the DFT code, 2 runs (65 atoms): 124 to 154 s each on 16 vCPUs (Intel Xeon).", "RPBE points that settle a saddle, and its search for lower states, in the DFT code (65 atoms): 91 s on 16 vCPUs (Intel Xeon)."]}